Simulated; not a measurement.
{"material": "amorphous SiO₂/largely crystalline HfO₂ with an oxide layer of 75% Ho and 25% Gd", "family": "dipole layers between amorphous silica and largely crystalline hafnia", "design": {"dopant": "Ho", "codopant": "Gd", "share": 25}, "added_cations_1e14_per_cm2": {"Gd": 1.81, "Ho": 5.44}, "method": "Learned potentials made this structure. NEP89 quenched the two films, and PET-MAD relaxed them, and then, with every mass set to 25 u, melted the middle of the stack at 5000 K, held it at 3200 K for 4.5 ps, cooled it to 1400 K in 9 ps and then to 100 K, and relaxed it. r²SCAN in VASP at 420 eV (PAW, Γ point, dipole correction) then relaxed it for up to 12 steps, towards 0.12 eV/Å. Atoms tagged 0 stayed where the potentials put them, and those tagged 2 moved as one body. A threshold shift is the vacuum step of a blank, which is the same stack with a layer of HfO₂, less this stack's. The learned potential is poor for open 4f shells, so it melted Y in place of Gd, and only the DFT relaxation tells the two apart. There Gd is trivalent, with its 4f electrons held in the core, so their levels are left out of the gap. The learned potential is poor for open 4f shells, so it melted Y in place of Ho, and only the DFT relaxation tells the two apart. There Ho is trivalent, with its 4f electrons held in the core, so their levels are left out of the gap. Our DFT code has no PAW file of Eu, Gd or Yb with 4f in the core, so VASP calculated these cells. The undoped ones are our DFT code's.", "check_against_measurements": "This method missed its check: for six elements, differences between mean shifts were 0.32 V off, where 0.25 was allowed and predicting no change gives 0.44. That supports a large change's direction, and not its size. The other quantities are unchecked. Measured with Gd alone, in other stacks: about −0.35 V from a cap of unknown dose, though +0.11 V without the gate's silicon overlayer (Caraveo-Frescas et al., Applied Physics Letters, 2012). No measured shift was compared for Ho.", "limits": "There is no silicon channel, gate metal or fixed charge, and the layer was put at the interface by hand. The potentials have no explicit long-range electrostatics. PET-MAD's energies favour large dipoles more than r²SCAN's do, so it probably exaggerates differences between layers. The slab's free faces can set its gap. The melt's height is fixed by an assumed volume for each oxide, which the added thickness mostly repeats.", "note": "This is one small glass. Its step scatters from glass to glass by 0.6 to 1.2 V, depending on the layer, so only the mean of many is a prediction. A state's shares are of its weight inside VASP's PAW spheres, and another division would give other shares.", "caution": "Some of these results are doubtful; see the notes after them.", "zero_of_the_shifts": "The blank only adds HfO₂ to HfO₂, which should shift nothing, yet its vacuum step lies 0.26 ± 0.05 V from that of the stack with no layer, for an unknown cause. So the zero of these shifts is unsure by about that much, and those from the blank were mostly more negative than the measured ones. This layer's mean shift is negative from the blank and positive from the stack with no layer, so the calculation doesn't show which way it moves a threshold.", "threshold_shift_of_all_cells_V": {"mean": -0.245, "standard_error": 0.076, "cells": 127, "mean_from_the_stack_with_no_layer": 0.015}, "r2SCAN": {"vacuum_step_hafnia_less_silica_eV": -1.926, "slab_gap_eV": 3.631, "highest_filled_state_shares": {"O": 0.94, "Si": 0.01, "Hf": 0.0, "Ho": 0.03, "Gd": 0.02}, "lowest_empty_state_shares": {"O": 0.13, "Si": 0.0, "Hf": 0.87, "Ho": 0.0, "Gd": 0.0}, "threshold_shift_V": 0.286, "largest_force_left_eV_per_angstrom": 0.081, "dopants": {"Gd": {"effective_coordination_number": 4.66, "oxygen_bond_angstrom": 2.255, "share_of_its_oxygens_on_Si": 0.56, "share_of_its_oxygens_on_Hf": 0.22}, "Ho": {"effective_coordination_number": 4.92, "oxygen_bond_angstrom": 2.234, "share_of_its_oxygens_on_Si": 0.33, "share_of_its_oxygens_on_Hf": 0.58}}, "Si_O_Si_bridges": 43, "oxygens_on_one_Si": 10, "O_O_bonds": 0}, "HSE06_on_that_structure": {"slab_gap_eV": 4.814}, "structure_from_the_learned_potentials": {"cell_angstrom": [10.5, 10.5, 29.0], "elements": "O O Si O Si O Si O O O O Si O Si O O Si O O O O O O Si O O O O Si O O O Si Si Si O O Si O O Si O Si O O Si Si O O Si O Si Si O Si Si O O O O O O O O O O O Si O O Si Si O O Hf Hf O O O Hf Hf O O O O Hf Hf O Hf O Hf Hf O O O O O O O Hf Hf O O O O O O O O O Hf Hf O O O Hf Hf O O Hf O Hf O O O O Hf O Hf Hf O Hf Hf O O O O O Hf O Hf O O O Ho O O Ho O O Ho Ho Gd Ho O O O O O O O Gd O Ho", "tags": "00001100111011010101000000110000100001011011001110101111010001100100101011122122111212212221211121221111211112211212122221222111222112221212122111111111111111111111", "positions_angstrom": [[2.664, 7.051, 7.433], [5.564, 3.476, 7.904], [6.219, 0.589, 6.934], [2.446, 10.055, 8.844], [4.611, 4.625, 12.946], [7.354, 9.962, 10.581], [6.163, 3.412, 6.404], [1.375, 8.033, 5.4], [6.024, 0.214, 12.829], [6.791, 6.732, 10.066], [10.121, 7.736, 12.188], [8.824, 4.387, 7.222], [7.548, 8.698, 13.211], [4.845, 2.211, 11.342], [7.292, 1.156, 8.046], [1.061, 5.812, 11.118], [5.41, 6.345, 5.91], [4.161, 6.973, 9.851], [6.736, 7.254, 5.601], [0.107, 10.452, 9.935], [0.376, 8.959, 7.651], [8.032, 5.595, 7.902], [9.531, 3.603, 8.462], [0.558, 3.048, 8.484], [3.46, 4.846, 8.482], [6.916, 9.828, 6.2], [3.738, 1.116, 11.731], [5.295, 3.121, 12.679], [0.179, 8.973, 6.053], [4.008, 6.889, 5.216], [3.392, 2.081, 8.504], [5.607, 4.732, 5.586], [1.971, 5.834, 12.481], [7.649, 8.38, 6.392], [3.836, 6.4, 8.36], [9.908, 4.815, 6.081], [5.872, 1.86, 5.937], [0.246, 0.63, 13.608], [5.21, 6.528, 7.509], [1.147, 8.108, 10.0], [10.257, 1.38, 10.586], [7.77, 8.082, 8.002], [5.422, 6.941, 10.904], [9.399, 6.799, 9.771], [9.162, 8.438, 5.754], [3.307, 0.58, 7.882], [7.998, 6.809, 8.982], [9.992, 9.082, 18.098], [0.957, 5.512, 13.758], [0.934, 4.253, 5.976], [3.059, 4.638, 12.434], [4.21, 3.451, 8.768], [7.348, 0.931, 9.757], [6.095, 1.678, 10.435], [0.989, 9.404, 9.081], [6.724, 9.461, 12.059], [0.987, 2.714, 5.354], [4.375, 3.439, 10.366], [1.383, 4.032, 7.505], [1.86, 5.415, 5.342], [4.829, 0.07, 7.63], [0.741, 2.588, 10.036], [8.711, 1.676, 10.21], [2.594, 0.757, 6.427], [7.766, 3.491, 6.422], [5.342, 5.813, 12.068], [0.278, 0.039, 5.546], [2.464, 6.873, 5.813], [5.413, 8.448, 11.629], [0.528, 1.597, 7.736], [0.117, 7.129, 10.811], [1.073, 1.298, 6.206], [1.719, 3.743, 16.353], [4.748, 4.964, 18.002], [8.822, 5.349, 19.588], [2.496, 8.826, 23.363], [1.026, 8.83, 21.97], [2.377, 0.124, 19.933], [8.997, 8.838, 21.762], [2.498, 1.825, 23.363], [8.723, 8.786, 19.617], [10.112, 0.092, 20.158], [4.662, 7.108, 19.83], [1.35, 0.078, 23.784], [7.665, 3.603, 19.964], [2.497, 5.323, 23.361], [10.414, 3.576, 22.248], [2.285, 1.786, 18.034], [7.751, 5.328, 23.347], [3.795, 7.075, 23.733], [5.16, 7.077, 22.257], [3.636, 1.78, 19.612], [3.794, 0.076, 23.738], [7.536, 7.096, 19.778], [6.954, 0.246, 15.958], [4.571, 9.639, 17.91], [8.997, 1.827, 21.765], [4.992, 1.899, 18.024], [1.029, 5.325, 21.964], [5.158, 0.077, 22.26], [3.577, 5.165, 19.652], [7.275, 5.304, 18.016], [4.945, 0.154, 20.168], [2.132, 5.568, 18.362], [3.743, 8.831, 21.777], [7.523, 2.041, 17.979], [10.042, 5.061, 17.933], [2.431, 3.501, 19.866], [0.916, 1.858, 14.485], [6.272, 8.828, 21.964], [5.161, 3.576, 22.257], [1.008, 3.607, 18.372], [10.188, 3.61, 20.088], [6.275, 1.825, 21.971], [2.568, 7.329, 12.839], [10.416, 7.077, 22.246], [3.682, 9.072, 19.685], [9.048, 7.08, 23.715], [6.604, 0.075, 23.782], [7.75, 8.828, 23.349], [9.0, 5.329, 21.762], [6.112, 6.95, 18.204], [1.35, 3.577, 23.784], [9.046, 0.08, 23.726], [3.746, 1.824, 21.777], [1.67, 10.212, 16.582], [0.93, 0.064, 18.475], [9.356, 0.097, 14.312], [7.752, 1.826, 23.353], [10.412, 0.08, 22.25], [3.795, 3.572, 23.733], [6.385, 0.236, 17.864], [8.839, 1.837, 19.606], [6.275, 5.328, 21.963], [6.605, 3.58, 23.778], [1.353, 7.074, 23.778], [2.23, 8.502, 18.423], [9.045, 3.578, 23.718], [3.309, 8.831, 16.472], [3.746, 5.323, 21.777], [6.286, 3.539, 18.514], [1.028, 1.828, 21.968], [6.606, 7.079, 23.777], [7.651, 0.04, 19.485], [2.578, 1.494, 15.856], [2.098, 7.295, 15.915], [8.576, 3.156, 14.586], [3.402, 5.49, 16.19], [10.35, 1.343, 12.195], [10.3, 1.821, 18.184], [0.497, 7.142, 17.599], [7.448, 1.471, 14.199], [0.663, 7.859, 14.026], [8.124, 8.889, 15.308], [3.78, 10.115, 14.99], [10.096, 7.047, 19.982], [9.749, 7.554, 15.701], [4.951, 3.539, 20.122], [4.583, 4.83, 14.543], [1.376, 9.977, 13.439], [4.728, 7.288, 16.692], [0.01, 3.861, 14.838], [7.171, 8.603, 17.658], [3.63, 9.764, 12.788]]}, "structure_after_r2SCAN": {"cell_angstrom": [10.5, 10.5, 29.0], "elements": "O O Si O Si O Si O O O O Si O Si O O Si O O O O O O Si O O O O Si O O O Si Si Si O O Si O O Si O Si O O Si Si O O Si O Si Si O Si Si O O O O O O O O O O O Si O O Si Si O O Hf Hf O O O Hf Hf O O O O Hf Hf O Hf O Hf Hf O O O O O O O Hf Hf O O O O O O O O O Hf Hf O O O Hf Hf O O Hf O Hf O O O O Hf O Hf Hf O Hf Hf O O O O O Hf O Hf O O O Ho O O Ho O O Ho Ho Gd Ho O O O O O O O Gd O Ho", "tags": "00001100111011010101000000110000100001011011001110101111010001100100101011122122111212212221211121221111211112211212122221222111222112221212122111111111111111111111", "positions_angstrom": [[2.664, 7.051, 7.433], [5.564, 3.476, 7.904], [6.219, 0.589, 6.934], [2.446, 10.055, 8.844], [4.779, 4.636, 12.867], [7.415, 9.982, 10.437], [6.163, 3.412, 6.404], [1.375, 8.033, 5.4], [6.048, 0.319, 12.572], [6.901, 6.747, 10.067], [10.133, 7.672, 12.026], [8.824, 4.387, 7.222], [7.786, 9.032, 13.099], [4.927, 2.256, 11.263], [7.292, 1.156, 8.046], [1.196, 5.779, 11.005], [5.41, 6.345, 5.91], [4.23, 6.984, 9.839], [6.736, 7.254, 5.601], [0.127, 10.448, 9.964], [0.376, 8.959, 7.651], [8.032, 5.595, 7.902], [9.531, 3.603, 8.462], [0.558, 3.048, 8.484], [3.46, 4.846, 8.482], [6.916, 9.828, 6.2], [3.734, 1.233, 11.55], [5.42, 3.122, 12.598], [0.179, 8.973, 6.053], [4.008, 6.889, 5.216], [3.392, 2.081, 8.504], [5.607, 4.732, 5.586], [2.114, 5.893, 12.362], [7.649, 8.38, 6.392], [3.836, 6.4, 8.36], [9.908, 4.815, 6.081], [5.872, 1.86, 5.937], [0.494, 0.841, 13.513], [5.21, 6.528, 7.509], [1.218, 8.092, 9.939], [10.263, 1.401, 10.559], [7.77, 8.082, 8.002], [5.515, 6.961, 10.857], [9.513, 6.731, 9.632], [9.162, 8.438, 5.754], [3.307, 0.58, 7.882], [8.061, 6.809, 8.951], [10.269, 9.483, 17.581], [1.095, 5.695, 13.647], [0.934, 4.253, 5.976], [3.197, 4.686, 12.446], [4.21, 3.451, 8.768], [7.387, 0.964, 9.689], [6.134, 1.73, 10.32], [0.993, 9.408, 9.073], [6.818, 9.548, 11.926], [0.987, 2.714, 5.354], [4.447, 3.517, 10.347], [1.383, 4.032, 7.505], [1.86, 5.415, 5.342], [4.829, 0.07, 7.63], [0.767, 2.594, 10.032], [8.728, 1.715, 10.175], [2.594, 0.757, 6.427], [7.766, 3.491, 6.422], [5.483, 5.831, 12.009], [0.278, 0.039, 5.546], [2.464, 6.873, 5.813], [5.558, 8.46, 11.59], [0.528, 1.597, 7.736], [0.203, 7.058, 10.684], [1.073, 1.298, 6.206], [2.091, 4.09, 15.971], [5.054, 5.39, 17.516], [9.128, 5.722, 19.029], [2.832, 9.243, 22.8], [1.361, 9.246, 21.407], [2.712, 0.531, 19.425], [9.332, 9.254, 21.2], [2.834, 2.242, 22.8], [8.985, 9.173, 19.072], [10.44, 0.522, 19.62], [4.98, 7.51, 19.326], [1.686, 0.495, 23.221], [7.992, 4.013, 19.392], [2.833, 5.74, 22.798], [10.749, 3.993, 21.684], [2.586, 2.164, 17.578], [8.086, 5.745, 22.784], [4.131, 7.492, 23.17], [5.496, 7.494, 21.694], [3.966, 2.177, 19.087], [4.13, 0.493, 23.175], [7.857, 7.436, 19.261], [7.207, 0.562, 15.55], [4.836, 10.059, 17.412], [9.332, 2.244, 21.202], [5.285, 2.316, 17.486], [1.364, 5.742, 21.401], [5.494, 0.494, 21.697], [3.902, 5.555, 19.152], [7.583, 5.696, 17.458], [5.29, 0.566, 19.615], [2.422, 5.96, 17.922], [4.078, 9.248, 21.214], [7.817, 2.417, 17.483], [10.346, 5.345, 17.36], [2.792, 3.888, 19.378], [1.122, 2.159, 14.257], [6.608, 9.245, 21.401], [5.497, 3.993, 21.694], [1.366, 3.966, 17.92], [10.516, 4.019, 19.57], [6.61, 2.242, 21.408], [2.726, 7.4, 12.6], [10.751, 7.494, 21.683], [3.981, 9.489, 19.163], [9.383, 7.497, 23.152], [6.94, 0.492, 23.219], [8.085, 9.245, 22.786], [9.336, 5.746, 21.199], [6.378, 7.298, 17.719], [1.686, 3.994, 23.221], [9.381, 0.497, 23.163], [4.082, 2.241, 21.214], [1.996, 10.632, 16.125], [1.244, 0.458, 17.973], [9.74, 0.187, 14.337], [8.088, 2.243, 22.79], [10.748, 0.497, 21.687], [4.13, 3.989, 23.17], [6.65, 0.653, 17.424], [9.153, 2.23, 19.061], [6.61, 5.745, 21.4], [6.941, 3.997, 23.215], [1.688, 7.491, 23.216], [2.499, 8.905, 17.977], [9.381, 3.995, 23.155], [3.568, 9.215, 16.034], [4.082, 5.74, 21.214], [6.601, 3.94, 17.947], [1.364, 2.245, 21.405], [6.942, 7.496, 23.214], [7.981, 0.453, 18.999], [2.931, 1.936, 15.404], [2.35, 7.682, 15.532], [8.705, 3.265, 14.25], [3.6, 5.857, 15.796], [10.22, 1.409, 12.178], [10.606, 2.235, 17.644], [0.8, 7.5, 17.203], [7.832, 1.515, 13.714], [0.801, 8.102, 13.74], [8.411, 9.147, 15.174], [4.038, 10.457, 14.579], [10.409, 7.426, 19.418], [9.956, 7.705, 15.459], [5.302, 3.949, 19.579], [4.856, 4.83, 14.456], [1.6, 10.216, 13.141], [5.012, 7.684, 16.234], [0.009, 4.184, 14.816], [7.439, 9.008, 17.309], [3.793, 9.903, 12.515]]}, "notes_on_the_results": {"known_limit": "Where our DFT code holds a lanthanide's 4f shell in the core, it uses pslibrary's PAW files with an added f projector. That projector was set by agreement with VASP, so a repeat in VASP isn't wholly independent. "}, "run_times": ["melt and quench of 2 cells with the learned potential PET-MAD, 64 runs (164 atoms): 2,476 to 5,236 s each on 4 vCPUs (AMD EPYC, Intel Xeon).", "r²SCAN relaxation in VASP, 128 runs (164 atoms): 1,748 to 6,874 s each on 16 vCPUs (AMD EPYC, Intel Xeon).", "HSE06 single point in VASP, 4 runs (164 atoms): 1,313 to 2,103 s each on 16 vCPUs (AMD EPYC, Intel Xeon)."]}